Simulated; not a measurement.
{"formula": "MgZn3Se4", "space_group": "P-43m", "property": "a calculation that gave no result", "of": {"calculation": "a search for hops corrected by DFT", "settings": {"ion": "Se", "by": "vacancy", "directions": 1}}, "method": {"name": "a search for hops corrected by DFT, for the crystal as relaxed in r²SCAN", "program": "UPET 0.3.1, and the DFT code"}, "notes": ["The remaining notes are on the crystal's structure and ground state.", "The gap in r²SCAN is typically 20 to 30% too narrow, by our tests."], "structure": {"cell": {"a": 5.738}, "sites": [["Mg", "1a", 0, 0, 0], ["Zn", "3c", 0, 0.5, 0.5], ["Se", "4e", 0.2562, 0.2562, 0.2562]], "relaxed_in": "r²SCAN", "starting_structure": "an ordered model of a disordered alloy, made by putting other elements into a structure from the Materials Project or the Crystallography Open Database and relaxing it with the learned potential PET-OMat"}, "ground_state": {"method": "r²SCAN", "program": "dft", "energy_above_hull_meV_per_atom": 14, "magnetic_order": "none"}, "notes_on_the_results": {"notes": ["No barrier is given for Se by vacancies, since DFT moves the vacancy's atoms so far from the learned potential's places that it may be another one. The search ran in the learned potential PET-MAD, in a supercell of 64 atoms that repeats every 11.5 Å, with the crystal's lattice held. The vacancy is made by removing Se²⁻, against a uniform background charge. Energies are counted from the vacancy's lowest form, and the potential's values, in the same supercell, are in brackets. Those come from structures that the potential relaxed and DFT didn't. The hop calculated in r²SCAN is one of 4.06 Å along ⟨110⟩, with its saddle at 1.10 eV (1.36). The potential's own energies, on structures that it relaxed and DFT didn't, give 1.36 eV in this supercell. Taken as they stand, DFT's give a path in all three directions at 1.10 eV. That figure fails a check, so it may be far off, and doesn't count as a value. The potential's own figures are also in doubt, since the top of a hop that may decide the barrier changes from 1.36 to 0.72 eV between supercells of 64 and 256 atoms. So large a fall of the potential's barrier probably isn't an effect of the cell's size. In 16 of 18 such falls that we tested, the saddle had slid off as it was relaxed again in the larger cell. Within one search, any second potential only recalculates the energies, with no atom moved, and its figures aren't given here."]}, "run_times": {"this_calculation": ["The learned potential PET-MAD, relaxations and nudged elastic bands for a vacancy's hops (63 atoms, at least 2 paths, minima and saddles relaxed again with 255 atoms): 7.1 min on 16 vCPUs (AMD EPYC).", "The learned potential PET-MAD, finite-difference Hessian to precondition DFT's steps, 2 runs (63 atoms): 55 s each on 4 vCPUs (AMD EPYC).", "r²SCAN single point, 12 runs (63 atoms, 1 k-point, charged cell): 32 to 45 s each on 4 vCPUs (AMD EPYC), summing to 7.4 min.", "Together these used 2.5 vCPU-hours."]}}